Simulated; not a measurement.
{"material": "amorphous Si₅₂Al₃₄La₁₄ oxynitride with 10% N", "nominal_atomic_percent": {"Al": 12.7, "La": 5.23, "N": 6.26, "O": 56.37, "Si": 19.43}, "how_its_cells_were_made": "The learned potential PET-MAD-S 1.6 cooled 6 melts of about 99 atoms (starting temperature 3800 to 4300 K) at 84 to 94 K/ps, with its pressure corrected to DFT's, to 45% of their starting temperature, and then to 300 K in a few ps. VASP, in r²SCAN+rVV10 without spin, then relaxed each glass's atoms and volume at 0 K. Springs kept the hot anions from pairing. So fast a quench leaves more disorder than a real glass has, and the composition may really crystallise or unmix.", "cell": "Number 1 of 6. One cell's values scatter about the glass's.", "atoms_in_the_cell": {"Al": 13, "La": 5, "N": 6, "O": 56, "Si": 19}, "structure": {"method": "A learned potential's quench, last relaxed in r²SCAN+rVV10 by our DFT code.", "cubic_cell_side_angstrom": 11.07, "positions_angstrom": {"Al": [[9.95, 8.87, 5.99], [1.96, 5.21, 6.75], [10.76, 1.93, 6.75], [0.52, 5.22, 2.03], [6.23, 5.29, 0.29], [1.87, 3.87, 3.66], [2.23, 8.43, 10.99], [7.77, 1.83, 8.45], [2.62, 3.22, 0.7], [4.68, 3.07, 4.25], [7.32, 10.83, 5.86], [7.29, 2.04, 0.21], [7.55, 6.89, 2.33]], "La": [[1.62, 10.65, 7.86], [1.58, 8.7, 2.95], [6.46, 6.19, 5.18], [10.75, 2.06, 10.07], [8.96, 4.63, 7.26]], "N": [[0.17, 3.72, 3.04], [2.36, 4.63, 1.91], [2.22, 5.06, 5.0], [1.42, 0.05, 3.53], [7.03, 1.18, 6.85], [1.1, 1.95, 7.96]], "O": [[4.3, 6.88, 5.57], [4.67, 4.83, 4.06], [8.58, 9.8, 6.32], [8.51, 1.86, 10.1], [10.88, 9.38, 4.54], [9.47, 2.17, 7.87], [1.83, 3.29, 10.19], [6.44, 10.38, 4.44], [3.28, 9.37, 6.97], [0.64, 8.92, 0.58], [3.31, 6.84, 3.11], [2.43, 6.91, 0.68], [10.71, 5.57, 0.6], [2.28, 6.94, 7.51], [6.97, 3.38, 8.01], [9.55, 7.3, 5.43], [2.66, 8.72, 9.33], [9.06, 6.44, 9.71], [4.26, 2.83, 0.25], [7.11, 6.35, 7.39], [0.02, 0.4, 5.93], [4.83, 5.75, 1.15], [0.08, 8.52, 7.33], [3.58, 1.76, 8.96], [0.38, 6.59, 3.3], [10.23, 3.01, 5.48], [7.08, 5.3, 2.87], [8.17, 9.82, 2.51], [4.27, 0.17, 10.95], [7.02, 8.03, 9.42], [9.45, 5.14, 4.49], [0.47, 6.83, 9.46], [11.06, 10.6, 9.72], [3.85, 0.39, 2.53], [7.83, 1.16, 1.59], [2.75, 4.17, 7.85], [8.6, 3.14, 3.15], [7.23, 3.93, 5.62], [7.42, 6.8, 0.59], [7.06, 3.73, 0.91], [9.17, 8.84, 10.81], [6.07, 5.55, 9.68], [9.14, 7.2, 2.79], [10.06, 10.95, 1.02], [4.79, 7.42, 8.29], [9.73, 0.56, 3.56], [10.35, 4.33, 9.32], [1.89, 1.8, 1.43], [5.7, 9.9, 1.8], [5.96, 2.76, 3.12], [4.95, 2.72, 5.92], [2.98, 2.45, 3.78], [3.17, 9.33, 1.15], [0.24, 5.74, 7.08], [6.54, 7.95, 3.29], [6.13, 1.63, 10.0]], "Si": [[9.9, 3.63, 4.01], [8.2, 7.61, 10.42], [3.56, 5.93, 4.52], [2.34, 2.85, 8.66], [9.96, 6.61, 4.02], [4.55, 1.64, 10.28], [6.46, 2.77, 6.52], [10.49, 5.72, 10.11], [4.28, 10.5, 1.31], [3.34, 6.01, 1.65], [11.05, 11.02, 4.35], [3.41, 8.13, 7.96], [7.17, 3.68, 2.64], [8.92, 0.14, 2.18], [6.66, 9.57, 3.07], [10.5, 9.8, 11.01], [6.23, 6.78, 8.67], [0.64, 7.1, 7.87], [2.44, 1.14, 2.81]]}}, "density": {"method": "The volume that VASP's r²SCAN+rVV10 gave after the learned potential's quench.", "known_error": "It was 4% from the measured density (root mean square) in 45 oxide glasses and dense films.", "g_per_cm3": 3.13}, "thermal_conductivity": {"method": "Calculated by the harmonic theory of Allen and Feldman, in r²SCAN+rVV10 without spin, by our plane-wave PAW DFT code. That relaxed the cell's atoms again at its volume, to 0.003 eV/Å, and found its force constants by perturbation theory, at 500 eV and Γ. They were interpolated to 4×4×4 wavevectors, with the long-ranged forces of the Born charges. A mode's diffusivity sums its couplings to the others by the heat flux, and we gave that sum's delta function a Gaussian's standard deviation of 1.5 meV, which is four spacings of the lower half of the modes. The modes have Bose–Einstein statistics, and the structure is frozen at every temperature. Anharmonicity, the long free paths of sound waves, any electrons' heat and a film's interfaces are left out.", "known_error": "It usually reads low, and it failed its check on films. For about 55 bulk oxide glasses at room temperature, it gave a median 0.8 of the measured value, and 0.65 to 1.1 for eight in ten. About a quarter of those were measured as diffusivities, which we multiplied by our own heat capacities. For 19 oxide and nitride films the median was 0.8 too, but that range was 0.5 to 1.6, and it predicted the changes between one laboratory's films no better than assuming none. In–Zn and In–Ga–Zn oxides read 0.45 to 0.75, and no oxide of Hf or Zr could be checked. Other temperatures are nearly unchecked, and the cold values can be much lower still, as Si₃N₄'s was at 100 K.", "at_300_k_w_per_m_k": 0.86, "along_x_y_and_z_at_300_k_w_per_m_k": [0.894, 0.79, 0.897], "by_temperature_w_per_m_k": {"100 K": 0.401, "150 K": 0.575, "200 K": 0.701, "250 K": 0.792, "300 K": 0.86, "400 K": 0.952, "500 K": 1.01, "600 K": 1.04}}, "dielectric_response": {"method": "Perturbation theory in r²SCAN+rVV10 by our DFT code, on a shifted 2×2×2 mesh, with the ions' part from the harmonic modes at Γ. One soft mode can dominate that part in a cell.", "known_error": "These weren't themselves checked against measurements. In 356 oxide cells both constants were a median 2% above those of a method in VASP, whose static constant erred by about 25% against measured oxides. That one was 1.6 to 1.8 times too high for five of nine films with much La or Zr, and only 0.4 to 0.6 of the four highest measured constants, those of Nb₂O₅, SrTa₂O₆, LaLuO₃ and a bismuth borate.", "electronic_dielectric_constant": 2.73, "static_dielectric_constant": 6.97, "mean_born_charges_e": {"Al": 2.64, "La": 3.78, "N": -2.11, "O": -1.81, "Si": 3.18}}, "run_times": ["r²SCAN+rVV10 relaxation, perturbation theory with a field and Allen–Feldman sums in our DFT code (99 atoms): 421 s on 16 vCPUs (AMD EPYC)."]}